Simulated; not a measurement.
{"title": "Selective deposition: binding and first reactions of Hf(NEtMe)₄ [tetrakis(ethylmethylamido)hafnium] on W(110), with half a layer of O in threefold hollows (2×1)", "notation": "A star marks what is bound to the surface. NEtMe is ethylmethylamido.", "series": [{"series": "Selective deposition: Hf(NEtMe)₄ [tetrakis(ethylmethylamido)hafnium] on each surface", "what_changes": "the surface"}, {"series": "Selective deposition: each precursor on W(110), with half a layer of O in threefold hollows (2×1)", "what_changes": "the precursor"}], "method": {"slab": "The slab was cut from the bulk crystal, with 4 atomic layers. The lowest 2 are held at the bulk's places. For this record DFT relaxed all but the 32 held atoms of the slab's 72 (W₆₄O₈), in a periodic cell of 10.95 by 10.95 Å at 109° (1.13 nm²) that is 30 Å high.", "dft": "Plane-wave PAW DFT, with a cutoff of 540 eV (around which the plane waves fade out), a 3×3 mesh of k-points centred on Γ, Gaussian smearing of 0.2 eV and a dipole correction. Each gas is one molecule in a box, at the same cutoff. Structures were converged on r²SCAN+rVV10's own forces, to 0.03 eV/Å unless a doubt says otherwise, by our optimiser, in which a learned potential only chooses the next point. Each energy is then a single point with a search for lower electronic states, magnetic ones included. The values in optB88-vdW, rev-vdW-DF2 and RPBE are such single points on r²SCAN+rVV10's structures, and not those methods' own minima or saddles. RPBE has no dispersion term, so can put a state that dispersion binds, as it does a large adsorbed molecule, far too high.", "search_for_poses": "Poses of the whole molecule were proposed by the learned potential PET-MAD-S 1.6.0 and another learned potential, from 240 starts and by brief heating. DFT relaxed 6 of the lowest. The bound state is the lowest that stayed whole, of those and of the reactions' own starts, and a lower one may exist.", "search_for_reactions": "The sorts of reaction were chosen by rule, from the molecule's groups and the face's sites. Each was searched with the potential PET-MAD (PET-MAD-S 1.6, learned from r²SCAN without spin), with D3(BJ) added, from many docked starts at a few sites of each kind and from the lowest poses, by climbing from half-made bonds and by driving them. DFT followed the likeliest paths of the likeliest sorts, going by their tops and by how firmly their products are held. A product is its own path's, and a lower one may lie at another site. A saddle has a negative curvature in DFT, and was followed down on both sides. No barrier was searched for between the gas, the bound state and a path's own start. A lower path, or another reaction altogether, may exist.", "warnings": "The optimiser's points go through the program's interface for dynamics, which can warn of a trajectory's energy whenever the search jumps to an unrelated structure. A real change of electronic state at a given structure shows against its single point, and is then listed as a doubt.", "states": "All of these are r²SCAN+rVV10's, unless a key names another method. An atom's number is its place in the cell, and a bonded neighbour is any atom within about 1.3 times the sum of the covalent radii, which at a saddle can be a mere contact. Energies count from the surface before the step, with any arriving gas far away. An imaginary wavenumber is from DFT's curvature along a direction that the optimiser's model gave, so its size is a lower limit. Where a molecule has no bound empty level, its LUMO is a state of its box. The dipole is the whole cell's, and is positive where its positive end is on top. Positions are those of the molecule and the atoms that hold it, with the vacuum along +z."}, "known_errors": ["This method's transition states missed our check against measurements: r²SCAN+rVV10 put 18 of 19, mostly of small molecules on silicon and metals, lower against the gas than experiments do, and was off by 0.38 eV on average (76% of their mean size, or 3.7 decades in a rate at 250 °C), and rev-vdW-DF2 by 0.30 eV (59%). A second check judged r²SCAN+rVV10's mean errors by pass marks that we fixed beforehand. Its measurements are mostly of small molecules, and its desorptions mostly of weakly bound ones, near 200 K. The 55 free-energy barriers to desorption from metals were 22% off, mostly too high, which passes, but is no better than guessing one value for all (rev-vdW-DF2 was 30% off, mostly too low, and misses). Without Au and Ag r²SCAN+rVV10's error is 32%, which would miss. The 31 on bare oxides and graphite were 18% off, which passes (rev-vdW-DF2 was 29% off, and misses). The 20 prefactors of desorption were 1.5 decades off, mostly too high, which only just passes, but is no better than guessing one value for all. The 16 free-energy barriers to a first reaction on metals were 26% off, mostly too low, which misses (rev-vdW-DF2 was 26% off, mostly too low, and misses). The 14 free-energy barriers to a layer's decomposition on metals were 51% off, mostly too high, which misses, and is no better than guessing one value for all (rev-vdW-DF2 was 50% off, and misses). The worst was four times too high, in a perfect layer that left its fragments no free site, and 3 more layers gave no value. The 10 chances that a precursor reacts at a collision were 4.2 decades off, too high in 8, which misses, and is no better than guessing one value for all (rev-vdW-DF2 was 4.0 decades off, too high in 8, and misses). About half of those references are our estimates from the dose that saturates a face, whereas the calculation is for its best site. The 12 chances that H₂ or CH₄ reacts at a collision with a metal were 1.6 decades off, too high in 12, which passes (rev-vdW-DF2 was 1.0 decades off, too high in 10, and passes). The 43 full layers' densities were 27% off, which misses. On metals the outcome was right for 42 of 43 molecules that react on heating, and 18 of 27 that leave whole, which misses. Another 5 of its slowest cases hadn't ended. No rate was checked for a precursor of Mo, Ru or Hf, on a native oxide, or for any precursor on a layer.", "In r²SCAN+rVV10, 39 bound states moved by 0.02 eV on average (1% of the binding), and by 0.2 eV at most. The tops of 34 fastest reactions moved by 0.11 eV (11% of the barrier): four were lower by 0.1 to 0.5 eV, and three were higher, the worst by 0.8 and 1.2 eV. Once a slower reaction's top fell by 0.5 eV, which made it the fastest. Both searches share their potentials and their rules for sites, so they can miss the same path.", "Outside the rates, energies are electronic ones, extrapolated to no smearing, with no zero-point, thermal or entropy terms and no spin–orbit coupling. They hold for this slab and coverage, and the slab's size wasn't varied for this case.", "The face is one ideal slab, without steps, defects or impurities other than any that its description names, and it carries one such molecule in each cell.", "These are calculated steps on ideal slabs, and no forecast of whether or where a film grows, even where the methods agree. A rule that we built on such steps called 22 of 50 published cases of selective deposition rightly (44%), where always saying “no selectivity” gets 25."], "doubts": ["Some of these results are doubtful; see the notes after them."], "binding": {"value": {"quantity": "adsorption energy, which is negative where it binds. With its sign turned it's the barrier to desorption, if none lies in the way of adsorption", "eV": {"r²SCAN+rVV10": -2.73, "optB88-vdW": -2.48, "rev-vdW-DF2": -2.17, "RPBE": 1.52}, "agreement": "The slab's 3 methods with dispersion agree on the sign, and span 0.56 eV, or 21% of r²SCAN+rVV10's value. RPBE, without dispersion, has the opposite sign to r²SCAN+rVV10."}, "relaxed_poses_above_the_lowest_in_r²SCAN+rVV10_eV": "0.00, 0.18, 0.43, 0.44, 0.59, 0.60. These are the relaxations' own energies, before any search for a lower magnetic state.", "held_by": "2 bonds between its Hf and the face's O, 2 bonds between its N and the face's W and 2 bonds between its Hf and the face's W", "shortest_distances_Å": {"its Hf to the face's O": 2.25, "its N to the face's W": 2.29, "its Hf to the face's W": 3.24}, "its_most_stretched_bond": "Hf–N, by 13%", "states": {"the surface alone": {"bonded_neighbours_Å": {"O65": "W49 2.04, W53 2.05, W54 2.06", "O68": "W52 2.04, W56 2.05, W53 2.07"}, "bader_charges_e": {"O65": -1.14, "O68": -1.14}, "work_function_eV": 5.13, "dipole_e_Å": 0.0}, "the free molecule": {"bonded_neighbours_Å": {"Hf73": "N88 2.03, N76 2.04, N112 2.05, N100 2.05"}, "bader_charges_e": {"Hf73": 2.41}, "homo_lumo_gap_eV": {"r²SCAN+rVV10": 4.32}}, "the bound molecule": {"bonded_neighbours_Å": {"O65": "W53 2.06, W54 2.09, W49 2.18, Hf73 2.25", "O68": "W52 2.07, W56 2.11, W53 2.16, Hf73 2.35", "Hf73": "N112 2.05, N88 2.05, N76 2.23, N100 2.31, O65 2.25, O68 2.35, W53 3.24, W49 3.40"}, "bader_charges_e": {"O65": -1.25, "O68": -1.25, "Hf73": 2.5, "sum over the atoms from the gas": 0.3}, "work_function_eV": 3.49, "dipole_e_Å": 1.01}}, "vibrations": {"method": "r²SCAN+rVV10, harmonic, with imaginary wavenumbers written as negative", "moving_atoms": "C12H32HfN4O2", "zero_point_energy_less_the_reactants_eV": 0.16, "wavenumbers_per_cm": [3140, 3131, 3128, 3105, 3103, 3098, 3097, 3094, 3093, 3085, 3078, 3072, 3071, 3064, 3062, 3036, 3033, 3030, 3024, 3022, 3013, 3009, 2999, 2994, 2982, 2963, 2959, 2958, 2937, 2930, 2915, 2688, 1514, 1511, 1507, 1504, 1501, 1500, 1495, 1493, 1488, 1486, 1483, 1480, 1477, 1474, 1473, 1470, 1465, 1461, 1453, 1450, 1440, 1437, 1432, 1428, 1388, 1381, 1378, 1373, 1370, 1365, 1363, 1357, 1342, 1333, 1323, 1305, 1228, 1226, 1200, 1181, 1153, 1145, 1143, 1132, 1129, 1126, 1125, 1122, 1096, 1095, 1093, 1091, 1067, 1060, 1050, 1048, 999, 987, 978, 969, 889, 882, 843, 814, 810, 803, 800, 795, 591, 569, 566, 539, 526, 517, 469, 455, 438, 426, 420, 413, 393, 387, 375, 371, 364, 333, 330, 317, 304, 302, 289, 279, 277, 263, 254, 246, 241, 235, 230, 218, 211, 199, 193, 190, 178, 168, 159, 150, 143, 128, 126, 119, 102, 93, 87, 74, 69, 65, 48, 34, 30]}, "positions_Å": "W49 3.50 5.17 12.88; W52 4.43 2.65 12.65; W53 6.49 5.19 12.84; W54 5.50 7.73 12.70; W56 7.28 2.57 12.71; O65 5.09 6.15 14.01; O68 5.82 3.46 13.94; Hf73 5.21 4.79 15.79; C74 8.37 6.67 17.03; C75 7.87 6.55 15.59; N76 7.32 5.24 15.19; C77 8.20 4.17 15.68; H78 7.64 6.32 17.75; H79 9.30 6.11 17.17; H80 8.59 7.72 17.23; H81 8.73 6.79 14.96; H82 7.11 7.32 15.40; H83 7.85 3.19 15.33; H84 9.24 4.30 15.36; H85 8.20 4.13 16.78; C86 5.94 5.83 19.82; C87 4.81 5.60 18.81; N88 5.11 6.01 17.43; C89 5.20 7.46 17.32; H90 6.82 5.24 19.57; H91 5.60 5.53 20.81; H92 6.23 6.88 19.87; H93 4.52 4.55 18.81; H94 3.93 6.17 19.16; H95 4.31 7.93 17.74; H96 5.29 7.78 16.28; H97 6.07 7.87 17.86; C98 1.94 6.71 16.88; C99 2.63 6.55 15.53; N100 3.04 5.17 15.12; C101 2.22 4.16 15.82; H102 1.79 7.78 17.05; H103 2.54 6.32 17.70; H104 0.96 6.24 16.90; H105 1.91 6.95 14.78; H106 3.49 7.20 15.48; H107 2.46 4.15 16.88; H108 2.42 3.17 15.41; H109 1.15 4.34 15.71; C110 3.58 1.07 17.12; C111 4.61 1.75 16.22; N112 5.18 2.98 16.74; C113 6.06 2.71 17.87; H114 3.14 0.22 16.59; H115 2.78 1.76 17.39; H116 4.04 0.70 18.04; H117 4.12 1.97 15.26; H118 5.41 1.04 15.97; H119 6.82 1.95 17.60; H120 5.51 2.33 18.75; H121 6.59 3.61 18.18"}, "reactions": [{"sort": "scission of one of its C–H bonds on the face's metal atoms", "equation": "Hf(NEtMe)₄ → C₁₂H₃₁HfN₄* + H*, by C–H scission, on the face's metal atoms", "reacting_bonds": {"where_the_path's_search_began": "at a C bonded to one C, two H and one N, over one W atom", "bonds_to_break": ["C75–H81"], "pairs_that_the_search_drew_together": ["H81–W58", "C75–W58"]}, "outcome": "One saddle was found on the path. The product has a lower form, which a learned potential found and DFT relaxed, and the way to it wasn't calculated. The reaction energy is that form's.", "doubts": ["Some of these results are doubtful; see the notes after them."], "values": [{"quantity": "barrier, from the bound molecule to the highest saddle", "eV": {"r²SCAN+rVV10": 0.48, "optB88-vdW": 0.42, "rev-vdW-DF2": 0.4, "RPBE": 0.43}, "agreement": "The slab's 3 methods with dispersion span 0.08 eV, or 17% of r²SCAN+rVV10's value."}, {"quantity": "energy of the highest saddle, from the reactants apart", "eV": {"r²SCAN+rVV10": -2.25, "optB88-vdW": -2.06, "rev-vdW-DF2": -1.77, "RPBE": 1.95}, "agreement": "The slab's 3 methods with dispersion agree on the sign, and span 0.48 eV, or 21% of r²SCAN+rVV10's value. RPBE, without dispersion, has the opposite sign to r²SCAN+rVV10."}, {"quantity": "reaction energy with all the products on the surface, from the reactants apart", "eV": {"r²SCAN+rVV10": -2.96, "optB88-vdW": -2.82, "rev-vdW-DF2": -2.44, "RPBE": 1.15}, "agreement": "The slab's 3 methods with dispersion agree on the sign, and span 0.52 eV, or 18% of r²SCAN+rVV10's value. RPBE, without dispersion, has the opposite sign to r²SCAN+rVV10."}], "states": [{"state": "the path's start", "is": "a minimum", "energy_eV": -2.45, "lengths_Å": {"C75–H81": 1.15, "H81–W58": 2.13, "C75–W58": 3.21}, "bonded_neighbours_Å": {"W58": "O70 2.08, H81 2.13, 10 W at 2.63 to 3.21", "C75": "H82 1.09, H81 1.15, N76 1.42, C74 1.52", "H81": "C75 1.15, W58 2.13"}, "bader_charges_e": {"W58": 0.4, "C75": 0.43, "H81": -0.1, "sum over the atoms from the gas": 0.32}, "work_function_eV": 3.81, "dipole_e_Å": 0.81, "other_bonds_since_the_reactants": "W49–Hf73, W49–N100, W53–Hf73, O65–Hf73 and O68–Hf73 formed"}, {"state": "the saddle", "is": "a saddle", "energy_eV": -2.25, "lengths_Å": {"C75–H81": 1.47, "H81–W58": 2.06, "C75–W58": 3.28}, "imaginary_wavenumber_per_cm": 747, "bonded_neighbours_Å": {"W58": "H81 2.06, O70 2.09, 10 W at 2.63 to 3.22", "C75": "H82 1.09, N76 1.35, C74 1.50", "H81": "W58 2.06, W57 2.14"}, "bader_charges_e": {"W58": 0.43, "C75": 0.53, "H81": -0.24, "sum over the atoms from the gas": 0.36}, "work_function_eV": 3.55, "dipole_e_Å": 0.97, "other_bonds_since_the_reactants": "W49–Hf73, W49–N100, W53–Hf73, W57–H81, O65–Hf73 and O68–Hf73 formed"}, {"state": "the path's end", "is": "a minimum", "energy_eV": -2.62, "lengths_Å": {"C75–H81": 2.36, "H81–W58": 1.98, "C75–W58": 3.82}, "bonded_neighbours_Å": {"W58": "H81 1.98, O70 2.08, 10 W at 2.64 to 3.23", "C75": "H82 1.09, N76 1.28, C74 1.48", "H81": "W57 1.84, W58 1.98"}, "bader_charges_e": {"W58": 0.46, "C75": 0.73, "H81": -0.45, "sum over the atoms from the gas": 0.41}, "work_function_eV": 3.22, "dipole_e_Å": 1.18, "other_bonds_since_the_reactants": "W49–Hf73, W49–N100, W53–Hf73, W57–H81, O65–Hf73 and O68–Hf73 formed"}, {"state": "the settled product", "bonded_neighbours_Å": {"W58": "H81 2.03, O70 2.07, 10 W at 2.64 to 3.24", "C75": "H82 1.09, N76 1.28, C74 1.48", "H81": "W57 1.86, W58 2.03, W53 2.13"}, "bader_charges_e": {"W58": 0.47, "C75": 0.74, "H81": -0.45}, "work_function_eV": 3.41, "dipole_e_Å": 1.06}], "positions_Å": {"the saddle": "W49 3.48 5.18 12.89; W57 9.01 5.28 12.68; W58 8.11 7.82 12.69; Hf73 5.16 4.71 15.84; C74 9.13 6.87 16.33; C75 7.83 6.48 15.67; N76 7.25 5.29 15.92; C77 8.17 4.19 16.20; H78 8.96 6.98 17.40; H79 9.90 6.11 16.18; H80 9.49 7.81 15.93; H81 8.19 6.48 14.25; H82 7.12 7.30 15.58; H83 7.64 3.23 16.15; H84 8.98 4.14 15.46; H85 8.62 4.27 17.20; C86 6.40 7.17 18.82; C87 5.26 7.01 17.82; N88 4.82 5.63 17.64; C89 4.27 5.08 18.86; H90 6.06 7.00 19.84; H91 6.82 8.18 18.77; H92 7.20 6.45 18.60; H93 4.41 7.64 18.13; H94 5.57 7.41 16.85; H95 5.03 4.92 19.64; H96 3.79 4.13 18.66; H97 3.52 5.76 19.30; C98 1.99 6.94 16.78; C99 2.76 6.67 15.50; N100 3.04 5.26 15.12; C101 2.13 4.34 15.83; H102 1.93 8.03 16.90; H103 2.50 6.53 17.65; H104 0.98 6.56 16.74; H105 2.12 7.14 14.70; H106 3.69 7.24 15.49; H107 2.33 4.36 16.90; H108 2.28 3.32 15.47; H109 1.08 4.58 15.67; C110 3.30 0.99 16.86; C111 4.39 1.68 16.04; N112 4.99 2.84 16.66; C113 5.77 2.48 17.83; H114 2.83 0.21 16.26; H115 2.52 1.70 17.16; H116 3.71 0.52 17.76; H117 3.93 1.99 15.09; H118 5.16 0.95 15.77; H119 6.52 1.71 17.58; H120 5.15 2.08 18.64; H121 6.30 3.34 18.23", "the settled product": "W49 3.50 5.18 12.93; W53 6.37 5.14 12.65; W57 9.00 5.24 12.66; W58 8.11 7.87 12.64; Hf73 5.45 4.71 15.74; C74 9.97 5.25 16.88; C75 8.59 5.29 16.37; N76 7.79 4.32 16.12; C77 8.27 2.95 16.31; H78 10.01 5.84 17.81; H79 10.35 4.25 17.08; H80 10.62 5.76 16.16; H81 7.85 6.19 13.77; H82 8.18 6.29 16.20; H83 8.18 2.67 17.36; H84 7.65 2.27 15.73; H85 9.30 2.83 15.98; C86 6.88 8.58 16.60; C87 5.60 7.75 16.74; N88 5.79 6.32 16.98; C89 6.37 6.10 18.30; H90 7.51 8.54 17.48; H91 6.61 9.62 16.43; H92 7.46 8.26 15.73; H93 5.00 8.17 17.56; H94 5.02 7.88 15.83; H95 6.52 5.04 18.49; H96 5.72 6.50 19.09; H97 7.35 6.59 18.41; C98 2.52 6.46 17.24; C99 2.68 6.33 15.72; N100 3.22 5.04 15.21; C101 2.38 3.97 15.78; H102 1.78 5.77 17.64; H103 2.19 7.48 17.46; H104 3.47 6.30 17.75; H105 1.69 6.49 15.27; H106 3.32 7.14 15.37; H107 2.56 3.86 16.85; H108 2.61 3.02 15.31; H109 1.32 4.17 15.62; C110 3.99 0.86 16.76; C111 5.23 1.74 16.71; N112 5.05 3.16 17.03; C113 4.52 3.34 18.37; H114 4.27 -0.16 16.47; H115 3.22 1.19 16.05; H116 3.54 0.80 17.75; H117 5.67 1.66 15.72; H118 5.98 1.32 17.41; H119 5.20 2.91 19.12; H120 3.55 2.85 18.50; H121 4.39 4.40 18.60"}, "notes_on_the_results": {"doubts": ["In the saddle the molecule comes within 2.2 Å of its periodic image, so the values are those of a crowded layer."]}}, {"sort": "scission of its Hf–NEtMe bond", "equation": "Hf(NEtMe)₄ → Hf(NEtMe)₃* + NEtMe*", "reacting_bonds": {"where_the_path's_search_began": "over one W atom", "bonds_to_break": ["Hf73–N88"], "pairs_that_the_search_drew_together": ["Hf73–W51", "N88–W51"]}, "outcome": "One saddle was found on the path.", "doubts": ["Some of these results are doubtful; see the notes after them."], "values": [{"quantity": "barrier, from the bound molecule to the highest saddle", "eV": {"r²SCAN+rVV10": 0.12, "optB88-vdW": 0.11, "rev-vdW-DF2": 0.11, "RPBE": 0.17}, "agreement": "The slab's 3 methods with dispersion span 0.01 eV, or 8% of r²SCAN+rVV10's value."}, {"quantity": "energy of the highest saddle, from the reactants apart", "eV": {"r²SCAN+rVV10": -2.61, "optB88-vdW": -2.37, "rev-vdW-DF2": -2.06, "RPBE": 1.68}, "agreement": "The slab's 3 methods with dispersion agree on the sign, and span 0.55 eV, or 21% of r²SCAN+rVV10's value. RPBE, without dispersion, has the opposite sign to r²SCAN+rVV10."}, {"quantity": "reaction energy with all the products on the surface, from the reactants apart", "eV": {"r²SCAN+rVV10": -3.35, "optB88-vdW": -3.19, "rev-vdW-DF2": -2.86, "RPBE": 0.59}, "agreement": "The slab's 3 methods with dispersion agree on the sign, and span 0.49 eV, or 15% of r²SCAN+rVV10's value. RPBE, without dispersion, has the opposite sign to r²SCAN+rVV10."}], "states": [{"state": "the saddle", "is": "a saddle", "energy_eV": -2.61, "lengths_Å": {"Hf73–N88": 2.65, "Hf73–W51": 3.39, "N88–W51": 2.22}, "imaginary_wavenumber_per_cm": 100, "bonded_neighbours_Å": {"W51": "O67 2.19, N88 2.22, 10 W at 2.58 to 3.28, Hf73 3.39", "Hf73": "N76 2.04, N100 2.05, N112 2.16, N88 2.65, O67 2.17, O66 2.34, W55 3.21, W51 3.39", "N88": "C89 1.47, C87 1.48, W51 2.22, Hf73 2.65"}, "bader_charges_e": {"W51": 0.57, "Hf73": 2.49, "N88": -1.21, "sum over the atoms from the gas": 0.32}, "work_function_eV": 3.44, "dipole_e_Å": 1.05, "other_bonds_since_the_reactants": "W55–Hf73, O66–Hf73 and O67–Hf73 formed"}, {"state": "the path's end", "is": "a minimum", "energy_eV": -3.35, "lengths_Å": {"Hf73–N88": 3.85, "Hf73–W51": 3.83, "N88–W51": 2.18}, "bonded_neighbours_Å": {"W51": "N88 2.18, O67 2.19, 10 W at 2.59 to 3.26", "Hf73": "N76 2.03, N112 2.04, N100 2.06, O67 2.19, O66 2.30, W55 3.19", "N88": "C89 1.48, C87 1.48, W51 2.18, W63 2.22"}, "bader_charges_e": {"W51": 0.61, "Hf73": 2.46, "N88": -1.17, "sum over the atoms from the gas": 0.33}, "work_function_eV": 3.73, "dipole_e_Å": 0.87, "other_bonds_since_the_reactants": "W55–Hf73, W63–N88, O66–Hf73 and O67–Hf73 formed"}], "notes_on_the_results": {"doubts": ["In the saddle the molecule comes within 2.4 Å of its periodic image, so the values are those of a crowded layer."]}}], "other_sorts_that_were_searched": [{"sort": "scission of one of its C–H bonds at the face's O", "equation": "Hf(NEtMe)₄ → C₁₂H₃₁HfN₄* + H*, by C–H scission, with the H going to the face's O", "outcome": "The potential ranked it behind those above, so DFT didn't follow it."}], "rates": {"about": "Rates are by transition-state theory, from each named method's energies on r²SCAN+rVV10's structures, with a value for each temperature. The spread is the range of the methods' logarithms. rev-vdW-DF2 and optB88-vdW are close kin, so their agreement shows little. Gases are ideal, with their translation, rigid rotation, symmetry number and spin. Calculated vibrations are r²SCAN+rVV10's harmonic ones, of the whole molecule and of the surface's light atoms that it engages. A small imaginary one counts as real, and any under 50 cm⁻¹ is raised to that. Estimated vibrations come from a rule of ours, which turns a gas's rigid motions into soft vibrations and is fitted to calculated ones, so their prefactors are only typical ones. On 919 calculated states, most of them outside that fit, it misses the free energy's thermal part by 12% on average (about 13-fold in a rate at 280 °C), and by far more with bulky ligands, so it's shifted to match a like calculated state where there is one. Every site is taken to cover 0.2 nm², to match the calculated one, to ignore its neighbours and to trap each molecule that strikes it while it's empty. Desorption follows from that by detailed balance. “At once” marks a constant over kT/h, about 10¹³ s⁻¹, where this theory fails and no spread is given. A reaction's rate is how fast an unreacted site is converted for good, if that were its only reaction. A product can fall back until its by-product leaves, or until a further step uses it up, which is assumed to take a second. Only the time that a site spends unreacted is counted, so a rate can exceed that step's. An H atom that splits off an arriving molecule on a metal is assumed not to return. The rate includes the wait for a molecule, so it can't exceed the collisions, and methods that all reach that limit may still differ on the barrier. Tunnelling, other conformers and a weakly bound molecule's free gliding are left out, so the spread isn't the whole error. These are single steps on an ideal face, and not rates of growth.", "celsius": [150, 250, 350, 450], "gas_pressure_Pa": 10, "log10_collisions_with_a_site_per_second": [4.1, 4.1, 4.0, 4.0], "the_whole_molecule": {"vibrations": "calculated", "entropy_of_adsorption_J_per_mol_K_at_250_C_and_1_bar": -311, "desorption": {"log10_prefactor_per_second_at_250_C": 24.1, "arrhenius_activation_energy_eV_at_250_C": {"r²SCAN+rVV10": 2.58, "rev-vdW-DF2": 2.02, "optB88-vdW": 2.33}, "log10_rate_constant_per_second": {"r²SCAN+rVV10": [-6.6, -0.7, 3.3, 6.1], "rev-vdW-DF2": [0.0, 4.6, 7.8, 10.0], "optB88-vdW": [-3.7, 1.6, 5.2, 7.8], "spread": [6.6, 5.3, 4.5, 3.9]}}, "log10_share_of_sites_taken_if_it_did_not_react": {"r²SCAN+rVV10": [0.0, 0.0, -0.1, -2.1], "rev-vdW-DF2": [0.0, -0.7, -3.7, -6.0], "optB88-vdW": [0.0, 0.0, -1.2, -3.8], "spread": [0.0, 0.7, 3.6, 3.9]}}, "reactions": [{"equation": "Hf(NEtMe)₄ → C₁₂H₃₁HfN₄* + H*, by C–H scission, on the face's metal atoms", "note": "By r²SCAN+rVV10 at 350 °C its H could return within a second, so its rate holds only if that H is carried off.", "vibrations": "calculated and estimated", "over_its_transition_state_from_the_bound_molecule": {"log10_prefactor_per_second_at_250_C": 12.8, "arrhenius_activation_energy_eV_at_250_C": {"r²SCAN+rVV10": 0.4, "rev-vdW-DF2": 0.33, "optB88-vdW": 0.34}, "log10_rate_constant_per_second": {"r²SCAN+rVV10": [8.1, 9.0, 9.6, 10.1], "rev-vdW-DF2": [9.0, 9.7, 10.2, 10.6], "optB88-vdW": [8.7, 9.5, 10.1, 10.4], "spread": [0.9, 0.7, 0.6, 0.5]}}, "log10_reverse_rate_constant_per_second": {"r²SCAN+rVV10": [3.3, 4.9, 6.0, 6.8], "rev-vdW-DF2": [3.7, 5.2, 6.3, 7.0], "optB88-vdW": [2.7, 4.5, 5.6, 6.4], "spread": [1.0, 0.7, 0.7, 0.6]}, "log10_chance_that_a_colliding_molecule_reacts_before_it_leaves": {"r²SCAN+rVV10": [0.0, 0.0, 0.0, 0.0], "rev-vdW-DF2": [0.0, 0.0, 0.0, -0.1], "optB88-vdW": [0.0, 0.0, 0.0, 0.0], "spread": [0.0, 0.0, 0.0, 0.1]}, "log10_rate_per_site_per_second_if_it_were_the_only_reaction": {"r²SCAN+rVV10": [4.1, 4.1, 4.0, 4.0], "rev-vdW-DF2": [4.1, 4.1, 4.0, 3.9], "optB88-vdW": [4.1, 4.1, 4.0, 4.0], "spread": [0.0, 0.0, 0.0, 0.1]}}, {"equation": "Hf(NEtMe)₄ → Hf(NEtMe)₃* + NEtMe*", "note": "By r²SCAN+rVV10 at 450 °C its product mostly falls back, so its rate rests on the assumed further step, and would be higher if that is quicker.", "vibrations": "calculated", "over_its_transition_state_from_the_bound_molecule": {"log10_prefactor_per_second_at_250_C": 12.8, "arrhenius_activation_energy_eV_at_250_C": {"r²SCAN+rVV10": 0.09, "rev-vdW-DF2": 0.08, "optB88-vdW": 0.09}, "log10_rate_constant_per_second": {"r²SCAN+rVV10": [11.8, 12.0, 12.1, 12.2], "rev-vdW-DF2": [11.8, 12.0, 12.2, 12.3], "optB88-vdW": [11.8, 12.0, 12.1, 12.2], "spread": [0.0, 0.0, 0.1, 0.1]}}, "log10_reverse_rate_constant_per_second": {"r²SCAN+rVV10": [2.8, 4.5, 5.6, 6.4], "rev-vdW-DF2": [2.1, 3.9, 5.2, 6.1], "optB88-vdW": [1.9, 3.8, 5.0, 6.0], "spread": [0.9, 0.7, 0.6, 0.4]}, "log10_rate_of_first_reaching_its_product_per_site_per_second": {"r²SCAN+rVV10": [4.1, 4.1, 4.0, 4.0], "rev-vdW-DF2": [4.1, 4.1, 4.0, 4.0], "optB88-vdW": [4.1, 4.1, 4.0, 4.0], "spread": [0.0, 0.0, 0.0, 0.0]}, "log10_rate_per_site_per_second_if_it_were_the_only_reaction": {"r²SCAN+rVV10": [4.1, 4.1, 4.0, 3.5], "rev-vdW-DF2": [4.1, 4.1, 3.2, 0.2], "optB88-vdW": [4.1, 4.1, 4.0, 2.5], "spread": [0.0, 0.0, 0.8, 3.3]}}]}, "notes_on_the_results": {"doubts": ["The bound molecule comes within 2.6 Å of its periodic image, so its energy includes that contact."]}, "run_times": ["placing of the adsorbate's starts, by geometry alone: 7 s on 4 vCPUs (AMD EPYC).", "relaxations with a learned potential, and not DFT, 2 runs (121 atoms): 3 to 53 s each on one shared H100.", "anneals by molecular dynamics, and relaxations with a learned potential, and not DFT, 3 runs (121 atoms): 33 to 62 s each on one shared H100.", "search for poses with the learned potential PET-MAD-S 1.6.0 and D3 (121 atoms): 1,907 s on 16 vCPUs (AMD EPYC).", "r²SCAN+rVV10 relaxation, with the learned potential PET-MAD choosing the steps, 13 runs (72 to 121 atoms): 194 to 943 s each on 16 vCPUs (AMD EPYC, Intel Xeon).", "r²SCAN+rVV10 single point, with a search for lower electronic states, 15 runs (72 to 121 atoms): 624 to 3,116 s each on 16 vCPUs (AMD EPYC, Intel Xeon).", "r²SCAN+rVV10 relaxation of a molecule in the DFT code, with the learned potential PET-MAD choosing the steps (49 atoms): 53 s on 16 vCPUs (AMD EPYC).", "r²SCAN+rVV10 single point of a molecule in the DFT code, with a search for lower electronic states (49 atoms): 85 s on 16 vCPUs (AMD EPYC).", "search for the step's paths with the learned potential PET-MAD and D3(BJ), 3 runs (121 atoms): 3,772 to 5,867 s each on 16 vCPUs (AMD EPYC, Intel Xeon).", "r²SCAN+rVV10 search for saddles and their ends in the DFT code, with the learned potential PET-MAD choosing the steps, 2 runs (121 atoms): 2,696 to 6,385 s each on 32 vCPUs (AMD EPYC, Intel Xeon).", "rev-vdW-DF2 single point of a molecule in the DFT code, with a search for lower electronic states (49 atoms): 31 s on 16 vCPUs (AMD EPYC).", "optB88-vdW single point of a molecule in the DFT code, with a search for lower electronic states (49 atoms): 30 s on 16 vCPUs (AMD EPYC).", "RPBE single point of a molecule in the DFT code, with a search for lower electronic states (49 atoms): 24 s on 16 vCPUs (AMD EPYC).", "rev-vdW-DF2 single point, with a search for lower electronic states, 3 runs (72 to 121 atoms): 466 to 1,011 s each on 16 vCPUs (AMD EPYC, Intel Xeon).", "optB88-vdW single point, with a search for lower electronic states, 3 runs (72 to 121 atoms): 468 to 964 s each on 16 vCPUs (AMD EPYC, Intel Xeon).", "RPBE single point, with a search for lower electronic states, 3 runs (72 to 121 atoms): 406 to 1,262 s each on 16 vCPUs (AMD EPYC, Intel Xeon).", "rev-vdW-DF2 single points on 3 structures in the DFT code, with a search for lower electronic states, 2 runs (121 atoms): 1,959 to 4,637 s each on 16 vCPUs (AMD EPYC, Intel Xeon).", "optB88-vdW single points on 3 structures in the DFT code, with a search for lower electronic states, 2 runs (121 atoms): 1,332 to 1,573 s each on 16 vCPUs (AMD EPYC).", "RPBE single points on 3 structures in the DFT code, with a search for lower electronic states, 2 runs (121 atoms): 1,920 to 4,250 s each on 16 vCPUs (AMD EPYC, Intel Xeon).", "r²SCAN+rVV10 force constants by finite differences in the DFT code, 16 runs (49 to 121 atoms): 664 to 13,160 s each on 16 vCPUs (AMD EPYC, Intel Xeon)."]}